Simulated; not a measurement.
{"formula": "AuGa2", "space_group": "Fm-3m", "property": "stiffness", "units": {"bulk modulus": "GPa", "isotropic shear modulus": "GPa", "isotropic Young's modulus": "GPa", "elastic constant C₁₁": "GPa", "elastic constant C₁₂": "GPa", "elastic constant C₁₃": "GPa", "elastic constant C₃₃": "GPa", "elastic constant C₄₄": "GPa", "elastic constant C₆₆": "GPa"}, "notes": ["The starting structure is a measured one from the Crystallography Open Database, with 3 atoms in the primitive cell.", "A method without structure_from relaxed the crystal itself. Its time sums all of its runs on this crystal, with any search of magnetic orders. A method with structure_from starts from that ground state, whose runs its time leaves out, and so does one with relaxed_again_from, which then relaxes the crystal by its own method. Runs on elements and free atoms, which many crystals share, are mostly left out too. Machines differ, so like runs' times can differ severalfold. K-points are counted before symmetry."], "notes_on_several_methods": [{"methods": ["B3LYP", "HSE06", "HSE06+D3", "HSEsol", "r²SCAN0", "r²SCANh"], "note": "Those differ slightly, which adds to the error of any difference between the runs, and can by itself fail a check."}], "calculated": {"learned potentials": [{"method": "PET-MAD, Reuss's bound at 300 K, on a structure that the potential relaxed and DFT didn't", "program": "the learned potential PET-MAD", "relaxed_again_from": "r²SCAN", "calculation": "quasi-harmonic phonons in a learned potential", "values": {"bulk modulus": 83.8}, "details": {"bulk modulus": "and 88.1 at 0 K without vibrations"}, "vCPU_hours": 0.062, "longest_run": "The learned potential PET-MAD, relaxation, and quasi-harmonic phonons in supercells (3-atom unit cell): 40 s on 4 vCPUs (AMD EPYC)"}, {"method": "PET-OMAD, Reuss's bound at 300 K, on a structure that the potential relaxed and DFT didn't", "program": "the learned potential PET-OMAD", "relaxed_again_from": "r²SCAN", "calculation": "quasi-harmonic phonons in a learned potential", "values": {"bulk modulus": 79.5}, "details": {"bulk modulus": "and 85.2 at 0 K without vibrations"}, "vCPU_hours": 0.054, "longest_run": "The learned potential PET-OMAD, relaxation, and quasi-harmonic phonons in supercells (3-atom unit cell): 36 s on 4 vCPUs (AMD EPYC)"}], "the local density approximation": [{"method": "LDA", "program": "our DFT code", "structure_from": "LDA", "calculation": "small strains", "values": {"bulk modulus": 97.5, "isotropic shear modulus": 20.1, "isotropic Young's modulus": 56.4, "isotropic Poisson's ratio": 0.404, "elastic constant C₁₁": 115, "elastic constant C₁₂": 88.7, "elastic constant C₁₃": 88.7, "elastic constant C₃₃": 115, "elastic constant C₄₄": 26.7, "elastic constant C₆₆": 26.7}, "vCPU_hours": 0.13, "longest_run": "Our DFT code, LDA relaxation in a fixed cell for the elastic constants (3 atoms, 17×17×17 k-mesh, 3 steps): 15 s on 16 vCPUs (Intel Xeon)"}], "GGAs": [{"method": "AM05", "program": "VASP 6.6.1", "structure_from": "AM05", "calculation": "small strains", "values": {"bulk modulus": 87.7, "isotropic shear modulus": 19.3, "isotropic Young's modulus": 54.0, "isotropic Poisson's ratio": 0.397, "elastic constant C₁₁": 104, "elastic constant C₁₂": 79.7, "elastic constant C₁₃": 79.7, "elastic constant C₃₃": 104, "elastic constant C₄₄": 26.5, "elastic constant C₆₆": 26.5}}, {"method": "BLYP", "program": "our DFT code", "structure_from": "BLYP", "calculation": "small strains", "values": {"bulk modulus": 43.5, "isotropic shear modulus": 13.5, "isotropic Young's modulus": 36.8, "isotropic Poisson's ratio": 0.359, "elastic constant C₁₁": 56.5, "elastic constant C₁₂": 36.9, "elastic constant C₁₃": 36.9, "elastic constant C₃₃": 56.5, "elastic constant C₄₄": 16.8, "elastic constant C₆₆": 16.8}, "vCPU_hours": 0.13, "longest_run": "Our DFT code, BLYP relaxation in a fixed cell for the elastic constants (3 atoms, 16×16×16 k-mesh, 3 steps): 19 s on 16 vCPUs (Intel Xeon)"}, {"method": "PBE", "program": "our DFT code", "structure_from": "PBE", "calculation": "small strains", "values": {"bulk modulus": 68.3, "isotropic shear modulus": 17.1, "isotropic Young's modulus": 47.4, "isotropic Poisson's ratio": 0.384, "elastic constant C₁₁": 82.8, "elastic constant C₁₂": 61.1, "elastic constant C₁₃": 61.1, "elastic constant C₃₃": 82.8, "elastic constant C₄₄": 23.3, "elastic constant C₆₆": 23.3}, "vCPU_hours": 0.12, "longest_run": "Our DFT code, PBE relaxation in a fixed cell for the elastic constants (3 atoms, 17×17×17 k-mesh, 3 steps): 17 s on 16 vCPUs (AMD EPYC)"}, {"method": "PBEsol", "program": "our DFT code", "structure_from": "PBEsol", "calculation": "small strains", "values": {"bulk modulus": 87.1, "isotropic shear modulus": 18.9, "isotropic Young's modulus": 53.0, "isotropic Poisson's ratio": 0.399, "elastic constant C₁₁": 103, "elastic constant C₁₂": 79.1, "elastic constant C₁₃": 79.1, "elastic constant C₃₃": 103, "elastic constant C₄₄": 25.7, "elastic constant C₆₆": 25.7}, "vCPU_hours": 0.098, "longest_run": "Our DFT code, PBEsol relaxation in a fixed cell for the elastic constants (3 atoms, 17×17×17 k-mesh, 3 steps): 13 s on 16 vCPUs (AMD EPYC)"}, {"method": "PBEsol, Reuss's bound at 300 K, on the crystal relaxed again in that", "program": "Our DFT code; the learned potential PET-OMAD; the learned potential PET-MAD; the learned potential PET-OMat", "relaxed_again_from": "r²SCAN", "calculation": "quasi-harmonic phonons", "notes": ["Learned potentials only chose its wavevectors and screened its stability."], "values": {"bulk modulus": 80.5}, "details": {"bulk modulus": "and 86.6 at 0 K without vibrations"}, "vCPU_hours": 0.7, "longest_run": "Our DFT code, PBEsol single point (12 atoms, 128 k-points): 39 s on 4 vCPUs (AMD EPYC)"}, {"method": "revPBE", "program": "our DFT code", "structure_from": "revPBE", "calculation": "small strains", "values": {"bulk modulus": 62.0, "isotropic shear modulus": 16.8, "isotropic Young's modulus": 46.1, "isotropic Poisson's ratio": 0.376, "elastic constant C₁₁": 76.5, "elastic constant C₁₂": 54.8, "elastic constant C₁₃": 54.8, "elastic constant C₃₃": 76.5, "elastic constant C₄₄": 22.5, "elastic constant C₆₆": 22.5}, "vCPU_hours": 0.12, "longest_run": "Our DFT code, revPBE relaxation in a fixed cell for the elastic constants (3 atoms, 17×17×17 k-mesh, 3 steps): 18 s on 16 vCPUs (Intel Xeon)"}, {"method": "RPBE", "program": "our DFT code", "structure_from": "RPBE", "calculation": "small strains", "values": {"bulk modulus": 59.6, "isotropic shear modulus": 16.6, "isotropic Young's modulus": 45.5, "isotropic Poisson's ratio": 0.373, "elastic constant C₁₁": 73.8, "elastic constant C₁₂": 52.4, "elastic constant C₁₃": 52.4, "elastic constant C₃₃": 73.8, "elastic constant C₄₄": 22.2, "elastic constant C₆₆": 22.2}, "vCPU_hours": 0.16, "longest_run": "Our DFT code, RPBE relaxation in a fixed cell for the elastic constants (3 atoms, 17×17×17 k-mesh, 3 steps): 20 s on 16 vCPUs (Intel Xeon)"}], "GGAs with dispersion forces": [{"method": "BEEF-vdW", "program": "VASP 6.6.1", "structure_from": "BEEF-vdW", "calculation": "small strains", "values": {"bulk modulus": 51.5, "isotropic shear modulus": 13.5, "isotropic Young's modulus": 37.4, "isotropic Poisson's ratio": 0.379, "elastic constant C₁₁": 63.1, "elastic constant C₁₂": 45.7, "elastic constant C₁₃": 45.7, "elastic constant C₃₃": 63.1, "elastic constant C₄₄": 18.2, "elastic constant C₆₆": 18.2}}, {"method": "optB86b-vdW", "program": "VASP 6.6.1", "structure_from": "optB86b-vdW", "calculation": "small strains", "values": {"bulk modulus": 72.7, "isotropic shear modulus": 16.5, "isotropic Young's modulus": 46.0, "isotropic Poisson's ratio": 0.395, "elastic constant C₁₁": 86.7, "elastic constant C₁₂": 65.7, "elastic constant C₁₃": 65.7, "elastic constant C₃₃": 86.7, "elastic constant C₄₄": 22.3, "elastic constant C₆₆": 22.3}}, {"method": "optB88-vdW", "program": "VASP 6.6.1", "structure_from": "optB88-vdW", "calculation": "small strains", "values": {"bulk modulus": 63.4, "isotropic shear modulus": 15.5, "isotropic Young's modulus": 42.9, "isotropic Poisson's ratio": 0.387, "elastic constant C₁₁": 77.6, "elastic constant C₁₂": 56.4, "elastic constant C₁₃": 56.4, "elastic constant C₃₃": 77.6, "elastic constant C₄₄": 19.9, "elastic constant C₆₆": 19.9}}, {"method": "PBE+D3", "program": "our DFT code", "structure_from": "PBE+D3", "calculation": "small strains", "values": {"bulk modulus": 80.5, "isotropic shear modulus": 16.8, "isotropic Young's modulus": 47.1, "isotropic Poisson's ratio": 0.402, "elastic constant C₁₁": 94.3, "elastic constant C₁₂": 73.5, "elastic constant C₁₃": 73.5, "elastic constant C₃₃": 94.3, "elastic constant C₄₄": 23.2, "elastic constant C₆₆": 23.2}, "vCPU_hours": 0.12, "longest_run": "Our DFT code, PBE+D3 relaxation in a fixed cell for the elastic constants (3 atoms, 17×17×17 k-mesh, 3 steps): 16 s on 16 vCPUs (Intel Xeon)"}, {"method": "rev-vdW-DF2", "program": "VASP 6.6.1", "structure_from": "rev-vdW-DF2", "calculation": "small strains", "values": {"bulk modulus": 69.7, "isotropic shear modulus": 16.4, "isotropic Young's modulus": 45.6, "isotropic Poisson's ratio": 0.391, "elastic constant C₁₁": 84.1, "elastic constant C₁₂": 62.5, "elastic constant C₁₃": 62.5, "elastic constant C₃₃": 84.1, "elastic constant C₄₄": 21.7, "elastic constant C₆₆": 21.7}}, {"method": "revPBE+D3", "program": "our DFT code", "structure_from": "revPBE+D3", "calculation": "small strains", "values": {"bulk modulus": 86.3, "isotropic shear modulus": 16.5, "isotropic Young's modulus": 46.5, "isotropic Poisson's ratio": 0.41, "elastic constant C₁₁": 100, "elastic constant C₁₂": 79.3, "elastic constant C₁₃": 79.3, "elastic constant C₃₃": 100, "elastic constant C₄₄": 22.4, "elastic constant C₆₆": 22.4}, "vCPU_hours": 0.12, "longest_run": "Our DFT code, revPBE+D3 relaxation in a fixed cell for the elastic constants (3 atoms, 17×17×17 k-mesh, 3 steps): 16 s on 16 vCPUs (Intel Xeon)"}, {"method": "rVV10", "program": "VASP 6.6.1", "structure_from": "rVV10", "calculation": "small strains", "values": {"bulk modulus": 59.0, "isotropic shear modulus": 13.4, "isotropic Young's modulus": 37.4, "isotropic Poisson's ratio": 0.394, "elastic constant C₁₁": 70.9, "elastic constant C₁₂": 53.1, "elastic constant C₁₃": 53.1, "elastic constant C₃₃": 70.9, "elastic constant C₄₄": 17.7, "elastic constant C₆₆": 17.7}}, {"method": "vdW-DF-cx", "program": "VASP 6.6.1", "structure_from": "vdW-DF-cx", "calculation": "small strains", "values": {"bulk modulus": 80.0, "isotropic shear modulus": 17.1, "isotropic Young's modulus": 48.0, "isotropic Poisson's ratio": 0.4, "elastic constant C₁₁": 94.4, "elastic constant C₁₂": 72.8, "elastic constant C₁₃": 72.8, "elastic constant C₃₃": 94.4, "elastic constant C₄₄": 23.3, "elastic constant C₆₆": 23.3}}, {"method": "vdW-DF2", "program": "VASP 6.6.1", "structure_from": "vdW-DF2", "calculation": "small strains", "values": {"bulk modulus": 29.9, "isotropic shear modulus": 8.24, "isotropic Young's modulus": 22.6, "isotropic Poisson's ratio": 0.374, "elastic constant C₁₁": 38.9, "elastic constant C₁₂": 25.5, "elastic constant C₁₃": 25.5, "elastic constant C₃₃": 38.9, "elastic constant C₄₄": 9.5, "elastic constant C₆₆": 9.5}}, {"method": "vdW-DF3-opt2", "program": "VASP 6.6.1", "structure_from": "vdW-DF3-opt2", "calculation": "small strains", "values": {"bulk modulus": 70.9, "isotropic shear modulus": 16.5, "isotropic Young's modulus": 46.0, "isotropic Poisson's ratio": 0.392, "elastic constant C₁₁": 85.2, "elastic constant C₁₂": 63.7, "elastic constant C₁₃": 63.7, "elastic constant C₃₃": 85.2, "elastic constant C₄₄": 22.1, "elastic constant C₆₆": 22.1}}], "meta-GGAs": [{"method": "LAK", "program": "VASP 6.6.1", "structure_from": "LAK", "calculation": "small strains", "values": {"bulk modulus": 62.3, "isotropic shear modulus": 18.0, "isotropic Young's modulus": 49.2, "isotropic Poisson's ratio": 0.368, "elastic constant C₁₁": 74.4, "elastic constant C₁₂": 56.2, "elastic constant C₁₃": 56.2, "elastic constant C₃₃": 74.4, "elastic constant C₄₄": 28.3, "elastic constant C₆₆": 28.3}}, {"method": "MS2", "program": "VASP 6.6.1", "structure_from": "MS2", "calculation": "small strains", "values": {"bulk modulus": 89.4, "isotropic shear modulus": 20.1, "isotropic Young's modulus": 56.0, "isotropic Poisson's ratio": 0.396, "elastic constant C₁₁": 107, "elastic constant C₁₂": 80.6, "elastic constant C₁₃": 80.6, "elastic constant C₃₃": 107, "elastic constant C₄₄": 26.6, "elastic constant C₆₆": 26.6}}, {"method": "OFR2", "program": "VASP 6.6.1", "structure_from": "OFR2", "calculation": "small strains", "values": {"bulk modulus": 100.0, "isotropic shear modulus": 17.6, "isotropic Young's modulus": 49.9, "isotropic Poisson's ratio": 0.417, "elastic constant C₁₁": 115, "elastic constant C₁₂": 92.4, "elastic constant C₁₃": 92.4, "elastic constant C₃₃": 115, "elastic constant C₄₄": 23.5, "elastic constant C₆₆": 23.5}}, {"method": "revTPSS", "program": "VASP 6.6.1", "structure_from": "revTPSS", "calculation": "small strains", "values": {"bulk modulus": 89.6, "isotropic shear modulus": 16.9, "isotropic Young's modulus": 47.8, "isotropic Poisson's ratio": 0.411, "elastic constant C₁₁": 103, "elastic constant C₁₂": 82.8, "elastic constant C₁₃": 82.8, "elastic constant C₃₃": 103, "elastic constant C₄₄": 23.7, "elastic constant C₆₆": 23.7}}, {"method": "r²SCAN", "program": "our DFT code", "structure_from": "r²SCAN", "calculation": "small strains", "values": {"bulk modulus": 88.5, "isotropic shear modulus": 19.0, "isotropic Young's modulus": 53.1, "isotropic Poisson's ratio": 0.4, "elastic constant C₁₁": 105, "elastic constant C₁₂": 80.3, "elastic constant C₁₃": 80.3, "elastic constant C₃₃": 105, "elastic constant C₄₄": 25.3, "elastic constant C₆₆": 25.3}, "vCPU_hours": 0.24, "longest_run": "Our DFT code, r²SCAN relaxation in a fixed cell for the elastic constants (3 atoms, 17×17×17 k-mesh, 3 steps): 2.1 min on 4 vCPUs (Intel Xeon Platinum 8488C)"}, {"method": "r²SCAN", "program": "VASP 6.6.1", "structure_from": "r²SCAN", "calculation": "small strains", "values": {"bulk modulus": 86.6, "isotropic shear modulus": 19.0, "isotropic Young's modulus": 53.0, "isotropic Poisson's ratio": 0.398, "elastic constant C₁₁": 102, "elastic constant C₁₂": 78.7, "elastic constant C₁₃": 78.7, "elastic constant C₃₃": 102, "elastic constant C₄₄": 26.1, "elastic constant C₆₆": 26.1}}, {"method": "r²SCAN+D3", "program": "our DFT code", "structure_from": "r²SCAN+D3", "calculation": "small strains", "values": {"bulk modulus": 96.0, "isotropic shear modulus": 19.2, "isotropic Young's modulus": 54.1, "isotropic Poisson's ratio": 0.406, "elastic constant C₁₁": 114, "elastic constant C₁₂": 87.2, "elastic constant C₁₃": 87.2, "elastic constant C₃₃": 114, "elastic constant C₄₄": 24.8, "elastic constant C₆₆": 24.8}, "vCPU_hours": 0.2, "longest_run": "Our DFT code, r²SCAN+D3 relaxation in a fixed cell for the elastic constants (3 atoms, 17×17×17 k-mesh, 3 steps): 25 s on 16 vCPUs (AMD EPYC)"}, {"method": "r²SCAN+D4", "program": "our DFT code", "structure_from": "r²SCAN+D4", "calculation": "small strains", "values": {"bulk modulus": 94.7, "isotropic shear modulus": 19.2, "isotropic Young's modulus": 53.9, "isotropic Poisson's ratio": 0.405, "elastic constant C₁₁": 112, "elastic constant C₁₂": 86.0, "elastic constant C₁₃": 86.0, "elastic constant C₃₃": 112, "elastic constant C₄₄": 24.9, "elastic constant C₆₆": 24.9}, "vCPU_hours": 0.24, "longest_run": "Our DFT code, r²SCAN+D4 relaxation in a fixed cell for the elastic constants (3 atoms, 17×17×17 k-mesh, 3 steps): 30 s on 16 vCPUs (Intel Xeon)"}, {"method": "r²SCAN+rVV10", "program": "our DFT code", "structure_from": "r²SCAN+rVV10", "calculation": "small strains", "values": {"bulk modulus": 95.9, "isotropic shear modulus": 19.1, "isotropic Young's modulus": 53.8, "isotropic Poisson's ratio": 0.406, "elastic constant C₁₁": 114, "elastic constant C₁₂": 87.2, "elastic constant C₁₃": 87.2, "elastic constant C₃₃": 114, "elastic constant C₄₄": 24.6, "elastic constant C₆₆": 24.6}, "vCPU_hours": 0.22, "longest_run": "Our DFT code, r²SCAN+rVV10 relaxation in a fixed cell for the elastic constants (3 atoms, 17×17×17 k-mesh, 3 steps): 32 s on 16 vCPUs (AMD EPYC)"}, {"method": "r²SCAN, Reuss's bound at 300 K", "program": "Our DFT code; the learned potential PET-OMAD; the learned potential PET-MAD; the learned potential PET-OMat", "structure_from": "r²SCAN", "calculation": "quasi-harmonic phonons", "notes": ["Learned potentials only chose its wavevectors and screened its stability."], "values": {"bulk modulus": 80.4}, "details": {"bulk modulus": "and 86.7 at 0 K without vibrations"}, "vCPU_hours": 1.6, "longest_run": "Our DFT code, r²SCAN single point (12 atoms, 128 k-points): 43 s on 16 vCPUs (Intel Xeon)"}, {"method": "SCAN", "program": "VASP 6.6.1", "structure_from": "SCAN", "calculation": "small strains", "values": {"bulk modulus": 98.7, "isotropic shear modulus": 24.9, "isotropic Young's modulus": 68.8, "isotropic Poisson's ratio": 0.384, "elastic constant C₁₁": 123, "elastic constant C₁₂": 86.5, "elastic constant C₁₃": 86.5, "elastic constant C₃₃": 123, "elastic constant C₄₄": 30.5, "elastic constant C₆₆": 30.5}}], "hybrid functionals": [{"method": "B3LYP", "program": "our DFT code", "structure_from": "B3LYP", "calculation": "small strains in a hybrid", "notes": ["Our DFT code strained the relaxed crystal in B3LYP. Its stresses are corrected for a coarse k-mesh by runs of r²SCAN.", "With unscreened exchange a metal's shear constants may be further off."], "values": {"bulk modulus": 53.1, "isotropic shear modulus": 15.4, "isotropic Young's modulus": 42.1, "isotropic Poisson's ratio": 0.368, "elastic constant C₁₁": 66.6, "elastic constant C₁₂": 46.4, "elastic constant C₁₃": 46.4, "elastic constant C₃₃": 66.6, "elastic constant C₄₄": 20.4, "elastic constant C₆₆": 20.4}, "vCPU_hours": 1.4, "longest_run": "Our DFT code, B3LYP single point for the elastic constants (3 atoms, 8×8×8 k-mesh): 85 s on 16 vCPUs (Intel Xeon)", "notes_on_the_results": {"notes": ["With 512 k-points on the coarse mesh in place of 343, the bulk and shear moduli are 50.5 and 15.0 GPa, and single strains' stiffnesses move by up to 5%."]}}, {"method": "HSE06", "program": "our DFT code", "structure_from": "HSE06", "calculation": "small strains in HSE06", "notes": ["Our DFT code strained the relaxed crystal in HSE06. Its stresses are corrected for a coarse k-mesh by runs of r²SCAN."], "values": {"bulk modulus": 75.2, "isotropic shear modulus": 19.6, "isotropic Young's modulus": 54.2, "isotropic Poisson's ratio": 0.38, "elastic constant C₁₁": 91.9, "elastic constant C₁₂": 66.8, "elastic constant C₁₃": 66.8, "elastic constant C₃₃": 91.9, "elastic constant C₄₄": 26.6, "elastic constant C₆₆": 26.6}, "vCPU_hours": 1.2, "longest_run": "Our DFT code, HSE06 relaxation in a fixed cell for the elastic constants (3 atoms, 7×7×7 k-mesh, 2 steps): 59 s on 16 vCPUs (AMD EPYC)", "notes_on_the_results": {"notes": ["With 512 k-points on the coarse mesh in place of 343, the bulk and shear moduli are 76.1 and 20.8 GPa, and single strains' stiffnesses move by up to 10%."]}}, {"method": "HSE06+D3", "program": "our DFT code", "structure_from": "HSE06+D3", "calculation": "small strains in HSE06", "notes": ["Our DFT code strained the relaxed crystal in HSE06+D3. Its stresses are corrected for a coarse k-mesh by runs of r²SCAN+rVV10."], "values": {"bulk modulus": 105, "isotropic shear modulus": 25.2, "isotropic Young's modulus": 70.0, "isotropic Poisson's ratio": 0.389, "elastic constant C₁₁": 123, "elastic constant C₁₂": 95.7, "elastic constant C₁₃": 95.7, "elastic constant C₃₃": 123, "elastic constant C₄₄": 37.6, "elastic constant C₆₆": 37.6}, "vCPU_hours": 1.5, "longest_run": "Our DFT code, HSE06+D3 relaxation in a fixed cell for the elastic constants (3 atoms, 432 k-points, 4 steps): 73 s on 16 vCPUs (AMD EPYC)", "notes_on_the_results": {"notes": ["With 729 k-points on the coarse mesh in place of 432, the bulk and shear moduli are 104 and 24.3 GPa, and single strains' stiffnesses move by up to 6%."]}}, {"method": "HSEsol", "program": "our DFT code", "structure_from": "HSEsol", "calculation": "small strains in a hybrid", "notes": ["Our DFT code strained the relaxed crystal in HSEsol. Its stresses are corrected for a coarse k-mesh by runs of r²SCAN."], "values": {"bulk modulus": 95.6, "isotropic shear modulus": 26.5, "isotropic Young's modulus": 72.9, "isotropic Poisson's ratio": 0.373, "elastic constant C₁₁": 116, "elastic constant C₁₂": 85.2, "elastic constant C₁₃": 85.2, "elastic constant C₃₃": 116, "elastic constant C₄₄": 38.0, "elastic constant C₆₆": 38.0}, "vCPU_hours": 2.6, "longest_run": "Our DFT code, HSEsol relaxation in a fixed cell for the elastic constants (3 atoms, 432 k-points, 4 steps): 3.4 min on 16 vCPUs (Intel Xeon)", "notes_on_the_results": {"notes": ["With 729 k-points on the coarse mesh in place of 432, the bulk and shear moduli are 94.9 and 25.3 GPa, and single strains' stiffnesses move by up to 9%."]}}, {"method": "r²SCAN0", "program": "our DFT code", "structure_from": "r²SCAN0", "calculation": "small strains in a hybrid", "notes": ["Our DFT code strained the relaxed crystal in r²SCAN0. Its stresses are corrected for a coarse k-mesh by runs of r²SCAN.", "With unscreened exchange a metal's shear constants may be further off."], "values": {"bulk modulus": 99.3, "isotropic shear modulus": 26.8, "isotropic Young's modulus": 73.8, "isotropic Poisson's ratio": 0.376, "elastic constant C₁₁": 117, "elastic constant C₁₂": 90.6, "elastic constant C₁₃": 90.6, "elastic constant C₃₃": 117, "elastic constant C₄₄": 43.3, "elastic constant C₆₆": 43.3}, "vCPU_hours": 2.0, "longest_run": "Our DFT code, r²SCAN0 relaxation in a fixed cell for the elastic constants (3 atoms, 432 k-points, 4 steps): 2.4 min on 16 vCPUs (AMD EPYC)", "notes_on_the_results": {"notes": ["With 729 k-points on the coarse mesh in place of 432, the bulk and shear moduli are 99.3 and 24.1 GPa, and single strains' stiffnesses move by up to 13%."]}}, {"method": "r²SCANh", "program": "our DFT code", "structure_from": "r²SCANh", "calculation": "small strains in a hybrid", "notes": ["Our DFT code strained the relaxed crystal in r²SCANh. Its stresses are corrected for a coarse k-mesh by runs of r²SCAN.", "With unscreened exchange a metal's shear constants may be further off."], "values": {"bulk modulus": 89.0, "isotropic shear modulus": 19.6, "isotropic Young's modulus": 54.7, "isotropic Poisson's ratio": 0.398, "elastic constant C₁₁": 104, "elastic constant C₁₂": 81.4, "elastic constant C₁₃": 81.4, "elastic constant C₃₃": 104, "elastic constant C₄₄": 28.0, "elastic constant C₆₆": 28.0}, "vCPU_hours": 1.2, "longest_run": "Our DFT code, r²SCANh relaxation in a fixed cell for the elastic constants (3 atoms, 7×7×7 k-mesh, 2 steps): 66 s on 16 vCPUs (AMD EPYC)", "notes_on_the_results": {"notes": ["With 512 k-points on the coarse mesh in place of 343, the bulk and shear moduli are 92.2 and 21.4 GPa, and single strains' stiffnesses move by up to 27%."]}}], "the RPA": [{"method": "RPA", "program": "VASP 6.6.1; our DFT code", "structure_from": "r²SCAN", "calculation": "the RPA on the bulk modulus", "uncertainty_of_the_calculation": {"bulk modulus": 9.6}, "values": {"bulk modulus": 88.0}}]}, "without_a_value": [{"methods": ["AFQMC on the volume, on r²SCAN in our DFT code"], "why": "Our set-up doesn't run it: As it's set up here, AFQMC walks closed shells at one k-point, so it takes only an insulator without moments, and this crystal isn't one."}, {"methods": ["small strains in a hybrid, on PBE0 in our DFT code"], "why": "It ran, and gave no value of this that we count. Its report says: There are no reliable elastic constants in PBE0. The stiffness against some strain depends too strongly on the k-mesh."}, {"methods": ["quasi-harmonic phonons in a learned potential (potential: PET-OMat), on r²SCAN in our DFT code"], "why": "It ran, and gave no value of this that we count. Its report says: The bulk modulus, 69.0 GPa in the static crystal, rises with that, where a crystal's usually falls. So the 73.4 GPa that it comes to when warm isn't counted as a result, and the coefficients, which are divided by it, are less sure."}]}